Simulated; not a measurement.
{"formula": "TiSe2", "space_group": "P-3c1", "property": "orbital make-up of the electronic states", "method": {"name": "r²SCAN+rVV10, with Löwdin's projections of the states", "program": "our DFT code", "known_error": "In our tests on 61 crystals, our DFT code and VASP agreed within 0.05 eV on a centre and 1 point on a share nine times in ten, but another choice of orbitals often changes a share by 10 to 60% of itself, and typically moves a centre by 0.1 eV, or by 0.3 for an early metal's d and 0.7 for a metal's p."}, "notes": ["Our DFT code projects the states on free atoms' orbitals, made orthogonal by Löwdin's method, and our own script averages over energy, so counts and shares are approximate.", "A shell's centre is the mean energy of the middle 80% of its filled states, over all its element's atoms, and its marks are the means around their 10% and 90% points. Its count includes its share of the bonds, so a formally empty shell has one too.", "Energies are from the Fermi level, and states are counted down to −17 eV. A shell may have gaps between its marks, so its centre is a mean and needn't be a level. Weight in a distant band can pull a mark far out, and the centre too.", "Densities of states are of both spins, and are converged to about 5%, except beside narrow peaks and in dips. Those at the Fermi level are averaged over about 0.1 eV, so beside a steep edge they take in its tail.", "The rest of the states lies in shells that aren't named, such as most elements' outer s, or in no orbital, as between the atoms. Most metals' empty p shells aren't projected on, so their neighbours' counts and shares take in part of that weight.", "These states are calculated without spin–orbit coupling, which would split Se 4p."], "caution": "The crystal's structure or ground state is in some doubt; see the notes after the results.", "structure": {"cell": {"a": 7.086, "c": 12.186}, "sites": [["Ti", "2a", 0, 0, 0.25], ["Ti", "6f", 0.4919, 0, 0.25], ["Se", "4d", "1/3", "2/3", 0.1252], ["Se", "12g", 0.164, 0.3331, 0.3752]], "relaxed_in": "r²SCAN+rVV10", "starting_structure": "a calculated one from the Open Quantum Materials Database"}, "values": {"filled_shells": {"Ti 3d": {"electrons_per_atom": 2.7, "centre_eV": -2.94, "lower_mark_eV": null, "upper_mark_eV": -1.3}, "Se 4p": {"electrons_per_atom": 4.5, "centre_eV": -2.96, "lower_mark_eV": -4.7, "upper_mark_eV": -1.2}}, "states_at_the_fermi_level_per_eV_per_atom": 0.083, "mean_states_per_eV_per_atom_in_ranges_from_the_fermi_level": {"−1.5 to 0 eV": 0.37, "−0.3 to 0 eV": 0.13, "0 to 0.3 eV": 0.23, "0 to 1.5 eV": 0.83}, "shares_at_the_fermi_level_percent": {"Ti 3d": 56, "Se 4p": 41, "the rest": 3}, "states_at_the_fermi_level_per_eV_per_atom_of_its_element": {"Ti 3d": 0.14, "Se 4p": 0.05}}, "ground_state": {"method": "r²SCAN+rVV10", "program": "our DFT code", "energy_above_hull_meV_per_atom": 0, "magnetic_order": "none"}, "notes_on_the_results": {"notes": ["Part of Ti 3d lies far down, among the s bands, which pull its lower mark down to −7.1 eV, so that isn't given as a value.", "Within 1.5 eV of the Fermi level the density of states, per eV and atom and averaged over about 0.1 eV, is highest (2.31) at +1.45 eV. Within 1.5 eV of the Fermi level it is lowest (0.081) at −0.05 eV.", "The remaining notes are on the crystal's structure and ground state.", "The ground state's bands, in r²SCAN+rVV10, touch or overlap only slightly, and that functional can close a real gap."]}, "run_times": {"this_property": ["Our DFT code, r²SCAN+rVV10 single point with density of states (24 atoms, 108 k-points, 726-point k-mesh for the density of states): 94 s on 16 vCPUs (Intel Xeon)."]}}